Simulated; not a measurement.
{"material": "Ho on AlSb(001)", "family": "semiconductors under one contact", "design": {"semiconductor": "AlSb", "face": "(001)", "contact": "Ho"}, "name": "Ho on AlSb(001)", "semiconductor": "AlSb", "semiconductor_face": "(001)", "contact": "Ho", "contact_structure": "hcp", "contact_space_group": "P6_3/mmc", "spin": "none, so any magnetic order is left out", "terminating_element": null, "segregated_element": null, "method": "Periodic cells of alternating semiconductor and contact, each with two interfaces and its own orientation of the contact, which takes the strain. The learned potential PET-MAD chose each cell's endings and arrangement. Our DFT code then relaxed all but the semiconductor's middle in r²SCAN (PAW, 480 eV). A barrier joins r²SCAN's Fermi level to the bulk's HSE06 band edges through the electrostatic potential in that middle, with spin–orbit coupling in the valence edge. It and the interface energy are means of the cell's two interfaces. The interface energy is against the bulk semiconductor and the strained contact, whose strain energy is the learned potential's, at the chemical potentials given, which are in the middle of any range that is left free, and against the pure element for any added atoms. That with no reservoir has each cell at the potentials that favour it least, of those that the two crystals allow. A relaxation has settled once its forces are under 0.12 eV/Å and the next step promises under 0.03 eV, or once they are under 0.35 eV/Å and two steps have gained under 0.03 eV.", "check_against_measurements": {"summary": "The calculated electron barriers were compared with 84 published values, for cleanly laid metals and a few silicides on 16 semiconductors, and their difference between two semiconductors under one contact was 0.42 eV off (root mean square), or 0.38 eV without two partly finished cases. Diamond, SiC, GaN and ZnO were then set aside, as their barriers had been 0.6 to 1.2 eV off in separate checks of changing the contact, and on the other eleven it was 0.30 eV off, against 0.58 eV for predicting none, with barriers that were 0.16 eV too low on average, and nearly 0.4 eV on ZnS, ZnTe and CdTe. The difference between two contacts on one III–V crystal was worse than predicting none, and so was that between two nitrides or other such compounds on Si or Ge. On Ge, counting a later comparison, six of the seven contacts that were calculated under 0.35 eV measure 0.49 to 0.60. The ordered alloys, InAs, GaSb, AlSb, AlP, BP, BAs, BeTe, CdSe, the polar faces of CdS, compound contacts on any of these but Si and Ge, hole barriers, interface energies and the effect of changing the face are unchecked.", "properties": {"electron barrier": {"bar": "missed, with an error in a change of 0.42 eV, against a bar of 0.40 and 1.50 for predicting no change, once two partly finished cases are counted", "least_change_taken_as_resolved": "0.45 eV"}}, "failed": {"a barrier's change between two contacts on one III–V crystal": "an error in a change of 0.22 eV, against a bar of 0.40 and 0.17 for predicting no change", "a barrier's change between two nitrides or other such compounds on Si or Ge": "an error in a change of 0.36 eV, against a bar of 0.40 and 0.26 for predicting no change"}}, "known_limit": "Where our DFT code holds a lanthanide's 4f shell in the core, it uses pslibrary's PAW files with an added f projector. That projector was set by agreement with VASP, so a repeat in VASP isn't wholly independent.", "notes": ["the 4f electrons of Ho are held in the core, as for a trivalent atom", "every interface is clean and at 0 K; the search lets the outer 3 to 4 Å of each crystal mix, which for a reactive metal can take up most or all of the contact, as that may be only 11 Å thick", "the search is short and can miss the lowest arrangement, and the barriers have no image lowering or band bending", "the k-mesh is shifted to leave out the zone's centre, so states at a band's very edge aren't sampled; a negative barrier means that the Fermi level lies in the band, and its size is rough", "VASP supplied the band edges' small steps from the k-mesh to the true extrema, and the spin–orbit shift", "the learned potential was given Y in place of Ho"], "caution": "Some of these results are doubtful; see the notes after them.", "electron_barrier_eV": 0.6, "hole_barrier_eV": 0.97, "hse06_band_gap_eV": 1.57, "interface_energy_J_per_m2": -1.92, "interface_energy_with_no_reservoir_J_per_m2": -1.73, "values_are": "means over the cells", "cells_without_a_result": 0, "barrier_standard_error_eV": 0.17, "barrier_standard_error_is": "from the difference between a cell's two interfaces", "chemical_potentials_against_the_elements_eV": {"Al": -0.27, "Sb": -0.27, "Ho": 0.0}, "cells": [{"contact_face": "(0001)", "contact_strains_percent": [2.8, -1.1], "area_angstrom2": 57.3, "formula": "Al24Ho24Sb29", "electron_barrier_eV": 0.6, "hole_barrier_eV": 0.97, "interface_energy_J_per_m2": -1.92, "rough_electron_barriers_at_the_semiconductors_upper_and_lower_faces_from_the_field_in_its_middle_eV": [0.43, 0.77], "k_mesh": [4, 4, 1], "largest_force_eV_per_angstrom": 0.119, "relaxation_settled": true, "thickest_mixed_layer_angstrom": 6.1, "contact_atoms": 24, "contact_atoms_over_3.6_angstrom_from_the_semiconductors": 2, "structure_from_the_learned_potential": {"lattice_angstrom": [[4.37, 4.37, 0.0], [-8.74, 4.37, 0.0], [-1.29, -1.348, 40.263]], "species": ["Sb", "Ho", "Ho", "Ho", "Ho", "Sb", "Sb", "Sb", "Ho", "Ho", "Ho", "Al", "Sb", "Ho", "Ho", "Al", "Al", "Sb", "Sb", "Sb", "Al", "Al", "Al", "Sb", "Sb", "Sb", "Al", "Al", "Al", "Sb", "Sb", "Sb", "Al", "Al", "Al", "Sb", "Sb", "Sb", "Al", "Al", "Al", "Sb", "Sb", "Sb", "Al", "Al", "Al", "Sb", "Sb", "Sb", "Al", "Al", "Al", "Sb", "Sb", "Sb", "Al", "Al", "Al", "Ho", "Ho", "Ho", "Ho", "Ho", "Sb", "Sb", "Sb", "Ho", "Ho", "Ho", "Ho", "Ho", "Ho", "Ho", "Ho", "Ho", "Ho"], "cartesian_positions_angstrom": [[-2.99, 5.879, -18.516], [2.634, 3.804, -17.994], [0.131, 6.379, -17.969], [-0.635, 2.672, -17.974], [-6.746, 4.627, -17.954], [-4.611, 4.155, -15.766], [-0.104, 0.156, -15.488], [-0.05, 4.342, -15.437], [-2.498, 6.415, -15.118], [-2.368, 2.2, -14.72], [-6.578, 6.504, -14.685], [-5.274, 3.362, -12.684], [-4.107, 5.861, -12.56], [-0.151, 4.426, -12.309], [-0.041, 0.134, -12.301], [-2.469, 2.368, -11.705], [2.11, 2.262, -11.622], [-6.531, 4.328, -10.148], [-2.189, 4.553, -10.067], [2.126, 4.512, -9.996], [-4.373, 4.382, -8.544], [-8.676, 4.339, -8.508], [-0.091, 4.339, -8.428], [-4.383, 6.535, -6.965], [0.01, 2.14, -6.95], [-4.368, 2.207, -6.97], [-2.185, 2.185, -5.408], [-2.185, 6.555, -5.408], [2.185, 2.185, -5.408], [-2.185, 4.37, -3.863], [-6.555, 4.37, -3.863], [2.185, 4.37, -3.863], [-8.74, 4.37, -2.318], [0.0, 4.37, -2.318], [-4.37, 4.37, -2.318], [0.0, 2.185, -0.772], [-4.37, 2.185, -0.772], [-4.37, 6.555, -0.772], [-2.185, 6.555, 0.772], [-6.555, 6.555, 0.772], [-2.185, 2.185, 0.772], [-6.555, 4.37, 2.318], [2.185, 4.37, 2.318], [-2.185, 4.37, 2.318], [0.0, 4.37, 3.863], [-4.37, 4.37, 3.863], [0.0, 0.0, 3.863], [-4.37, 2.185, 5.408], [-4.37, 6.555, 5.408], [0.0, 2.185, 5.408], [-6.554, 6.516, 6.946], [-2.171, 2.284, 6.927], [-2.199, 6.548, 6.915], [2.19, 4.421, 8.452], [-2.291, 4.44, 8.551], [-6.578, 4.301, 8.527], [-0.03, 4.898, 10.138], [-4.514, 3.809, 10.289], [-4.38, 8.579, 10.23], [2.007, 2.229, 10.713], [-1.886, 2.304, 10.742], [0.053, 4.537, 13.177], [0.034, 0.072, 13.184], [-4.275, 4.566, 13.253], [-2.137, 2.286, 13.851], [2.148, 2.286, 13.843], [-2.039, 6.772, 13.948], [-6.644, 4.632, 16.374], [-4.151, 2.155, 16.372], [-0.428, 2.867, 16.385], [2.824, 3.969, 16.389], [-3.193, 5.564, 16.579], [-5.245, 6.308, 19.309], [-1.587, 7.183, 19.391], [0.896, 4.425, 19.298], [0.024, 0.93, 19.298], [-2.477, 3.519, 19.322]]}, "structure_relaxed_in_r2scan": {"lattice_angstrom": [[4.37, 4.37, 0.0], [-8.74, 4.37, 0.0], [-1.263, -1.328, 40.046]], "species": ["Sb", "Ho", "Ho", "Ho", "Ho", "Sb", "Sb", "Sb", "Ho", "Ho", "Ho", "Al", "Sb", "Ho", "Ho", "Al", "Al", "Sb", "Sb", "Sb", "Al", "Al", "Al", "Sb", "Sb", "Sb", "Al", "Al", "Al", "Sb", "Sb", "Sb", "Al", "Al", "Al", "Sb", "Sb", "Sb", "Al", "Al", "Al", "Sb", "Sb", "Sb", "Al", "Al", "Al", "Sb", "Sb", "Sb", "Al", "Al", "Al", "Sb", "Sb", "Sb", "Al", "Al", "Al", "Ho", "Ho", "Ho", "Ho", "Ho", "Sb", "Sb", "Sb", "Ho", "Ho", "Ho", "Ho", "Ho", "Ho", "Ho", "Ho", "Ho", "Ho"], "cartesian_positions_angstrom": [[-3.015, 5.872, -18.394], [2.612, 3.803, -17.943], [0.106, 6.354, -17.925], [-0.619, 2.642, -17.913], [-6.725, 4.629, -17.923], [-4.617, 4.135, -15.729], [-0.122, 0.169, -15.492], [-0.079, 4.324, -15.386], [-2.536, 6.402, -15.132], [-2.382, 2.174, -14.704], [-6.562, 6.477, -14.661], [-5.385, 3.483, -12.784], [-4.072, 5.887, -12.556], [-0.1, 4.412, -12.299], [-0.017, 0.14, -12.354], [-2.456, 2.365, -11.708], [2.166, 2.258, -11.649], [-6.547, 4.34, -10.135], [-2.17, 4.545, -10.058], [2.142, 4.506, -9.994], [-4.371, 4.378, -8.553], [-8.683, 4.347, -8.506], [-0.082, 4.332, -8.434], [-4.379, 6.536, -6.964], [0.012, 2.143, -6.935], [-4.371, 2.203, -6.966], [-2.185, 2.185, -5.408], [-2.185, 6.555, -5.408], [2.185, 2.185, -5.408], [-2.185, 4.37, -3.863], [-6.555, 4.37, -3.863], [2.185, 4.37, -3.863], [-8.74, 4.37, -2.318], [0.0, 4.37, -2.318], [-4.37, 4.37, -2.318], [0.0, 2.185, -0.772], [-4.37, 2.185, -0.772], [-4.37, 6.555, -0.772], [-2.185, 6.555, 0.772], [-6.555, 6.555, 0.772], [-2.185, 2.185, 0.772], [-6.555, 4.37, 2.318], [2.185, 4.37, 2.318], [-2.185, 4.37, 2.318], [0.0, 4.37, 3.863], [-4.37, 4.37, 3.863], [0.0, 0.0, 3.863], [-4.37, 2.185, 5.408], [-4.37, 6.555, 5.408], [0.0, 2.185, 5.408], [-6.552, 6.521, 6.958], [-2.168, 2.283, 6.95], [-2.201, 6.555, 6.946], [2.202, 4.415, 8.477], [-2.279, 4.435, 8.574], [-6.564, 4.32, 8.558], [-0.038, 4.934, 10.158], [-4.517, 3.778, 10.33], [-4.342, 8.467, 10.276], [1.952, 2.29, 10.74], [-1.852, 2.28, 10.74], [0.059, 4.548, 13.179], [0.011, 0.066, 13.192], [-4.246, 4.627, 13.243], [-2.145, 2.327, 13.814], [2.125, 2.283, 13.826], [-2.014, 6.813, 13.887], [-6.627, 4.651, 16.329], [-4.119, 2.179, 16.326], [-0.46, 2.888, 16.379], [2.827, 3.938, 16.364], [-3.153, 5.574, 16.506], [-5.24, 6.289, 19.231], [-1.653, 7.123, 19.242], [0.869, 4.402, 19.221], [-0.016, 0.905, 19.22], [-2.499, 3.533, 19.245]]}}], "notes_on_the_results": {"notes": ["in cell 1 the two interfaces together are rich in the semiconductor's anions, as the search could choose among a face's endings and add atoms; a real contact with fewer to draw on could have another barrier", "in its cell the two crystals have mixed, so the interface isn't abrupt: the barrier there is that of the mixed layer found, and not of the contact's own crystal and face, and the interface energy includes the heat of that reaction, as far as this thin cell and short search let it go", "the search could add or remove atoms at the chemical potentials given, as if from a reservoir, and the interface energy includes what that gained; had the two crystals been their only source, with pure elements left over, the same cells would give −1.73 J/m², or less if those elements reacted in turn"]}, "run_times": ["structure search with the learned potential PET-MAD (77 atoms): 500 s on 16 vCPUs (AMD EPYC).", "r²SCAN relaxation in our DFT code (77 atoms): 134 s on 16 vCPUs (Intel Xeon).", "r²SCAN single point in our DFT code (77 atoms): 238 s on 16 vCPUs (AMD EPYC)."]}